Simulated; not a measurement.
{"formula": "SrMg3Ag", "space_group": "P2_1/m", "property": "optical response and colour of a metal", "method": {"name": "r²SCAN", "program": "dft", "known_error": "In our tests on 21 metals, its reflectance near 633 nm missed the measured one by 4 percentage points in the median, but by 19 to 28 in copper, TiN and AuAl₂, and in an earlier test by 38 in VN."}, "notes": ["The spectrum is that of independent particles, without local fields or spin–orbit coupling. The free electrons' damping isn't calculated, but taken as 0.1 eV. The transitions between bands are smeared by 0.1 eV, and their lifetimes, which would smooth peaks and dips, are left out.", "A reflectance is a flat surface's at normal incidence, and the colour is that of its mirror reflection in daylight. They and ε are means over polarisations. The film is free-standing and has that mean ε, and the sunlight is AM1.5G. The sphere is far smaller than the wavelength, and a value for a range is a mean over photon energy.", "r²SCAN puts the filled d bands of Ag too high, so any transitions from them begin too low, in a true metal by some tenths of an eV.", "The lowest plasmon is taken as the first energy at which ε₁ rises through zero with an ε₂ under 2, or under 5 if that zero is sharp. The strongest peak of energy loss can lie far higher. Over 8 eV ε₁ often grazes zero, so the plasmon can be many eV wide, and another zero could have counted. Its energy hasn't been tested against measurement."], "structure": {"cell": {"a": 5.944, "b": 6.168, "c": 7.717, "beta": 112.57}, "sites": [["Sr", "2e", 0.2031, 0.25, 0.136], ["Mg", "2e", 0.6621, 0.25, 0.6141], ["Mg", "4f", 0.2195, 0.0058, 0.6922], ["Ag", "2e", 0.612, 0.25, 0.9648]], "relaxed_in": "r²SCAN", "starting_structure": "a calculated one from the Alexandria database"}, "values": {"unscreened_plasma_energy_of_free_electrons_eV": 4.52, "least_unscreened_plasma_energy_over_polarisations_eV": 4.24, "polarisation_of_plasmon_and_onset": "in the direction in which the crystal conducts best", "lowest_plasmon_eV": 9.34, "interband_onset_eV": null, "reflectance_percent": {"450 nm": 72, "550 nm": 72, "633 nm": 74, "650 nm": 74}, "permittivity_at_633_nm": {"ε1": -15, "ε2": 13}, "interband_ε2": {"0.5 eV": 104, "0.75 eV": 57, "1 eV": 35, "1.25 eV": 26, "1.5 eV": 18, "2 eV": 12, "3 eV": 5.0, "5 eV": 1.4}, "plasmonic_quality_−ε1/ε2_at_633_nm": 1.2, "colour_CIELAB": {"L*": 88, "a*": 1, "b*": 1, "C*": 1}, "sunlight_absorbed_by_an_opaque_piece_percent": 24, "daylight_through_a_10_nm_film_percent": 32, "width_of_hyperbolic_range_eV": 0.0, "absorption_of_a_small_sphere_in_water_um2_per_um3": {"400 to 700 nm": 20, "700 to 1350 nm": 3.7}, "mean_interband_ε2_from_800_to_2500_nm": 43}, "ground_state": {"method": "r²SCAN", "program": "dft", "energy_above_hull_meV_per_atom": 50, "magnetic_order": "none"}, "notes_on_the_results": {"notes": ["The free electrons' plasma energy is 4.52 eV (5.0 nearly perpendicular to the ab plane, 4.2 at 7° from a and 4.2 along b). The plasmon is given for light polarised in the direction in which the crystal conducts best. With the transitions between bands, the lowest plasmon lies at 9.34 eV, where that polarisation's ε₁ rises through zero and ε₂, with the free electrons' part, is 0.45.", "For light polarised in the direction in which the crystal conducts best, the ε₂ of the transitions between bands is already over 1 at 0.3 eV, the lowest energy that is looked at, so no onset is given. A clear window, in which it stays under 1 just above the plasmon, is looked for only where the plasmon lies under 5 eV.", "At 633 nm, depending on the polarisation, the reflectance runs from 69 to 77%, a contrast of 8 points.", "Between 0.5 and 5 eV, a small sphere of it in water absorbs with its most prominent peak at 4.58 eV, where its cross-section for each volume is 261 μm² per μm³ and ε is −3.3 + 1.6i for the polarisation that absorbs most. The sphere's plasmon needs ε₁ near −3.5 and a small ε₂."]}, "run_times": {"this_property": ["r²SCAN single point with independent-particle optics (10 atoms, 216 k-points, 108-point k-mesh for the optics, 143 bands, k·p interpolation between the k-points): 2.1 min on 4 vCPUs (AMD EPYC)."]}}